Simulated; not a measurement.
{"formula": "PbInS2Cl", "space_group": "P2_1/m", "property": "relaxed structure and formation energy", "method": {"name": "r²SCAN+rVV10", "program": "dft", "known_error": "On layered crystals in our tests, it missed measured formation enthalpies by 0.08 eV per atom and volumes by 1.9% on average. Its competing phases and elements may have used any of our builds. Put on one zero, their energies agreed within 0.13 meV per atom in nine of ten, but about one magnetic run in fifty ended in another state."}, "notes": ["A learned potential took the relaxation's first steps, and DFT finished it. No distortion of lower symmetry was looked for, except any that an order of spins or orbitals brings, so the crystal may be unstable against one.", "The values with spin–orbit coupling rest on a further run, with no atom moved. All the others leave it out. In our tests on four compounds of Pb, formation energies lay 0.12 eV per atom below measured enthalpies on average without the coupling, and 0.03 below with it.", "The hull is built from a list of measured and predicted phases of these elements, in the same method. Most of those were relaxed by a learned potential and then loosely by DFT, which in a few left the potential's cell as it was.", "Without spin–orbit coupling, which lowers free atoms of Tl, Pb, Bi and Po, the cohesive energy is too high.", "A label such as S1 counts that element's sites, in the structure's order.", "The formation energy is relative to fcc Pb, fcc In, orthorhombic S₈ and Cl₂ molecules.", "Our list of phases has no other structure of this formula, so none was compared."], "caution": "Some of these results are doubtful; see the notes after them.", "values": {"formation_energy_eV_per_atom": -0.879, "energy_above_hull_meV_per_atom": 99, "cohesive_energy_eV_per_atom": 3.52, "band_gap_eV": 1.79, "gap_is_direct": false, "least_direct_gap_eV": 2.12, "density_g_per_cm3": 5.22, "volume_Å3_per_atom": 26.83, "magnetic_order": "none", "formation_energy_with_spin_orbit_eV_per_atom": -0.834, "band_gap_with_spin_orbit_eV": 1.74, "least_direct_gap_with_spin_orbit_eV": 2.05, "dimensions_of_bonding": 2, "is_polar": false, "nearest_neighbours_Å": {"In–Cl": 2.42, "In–S": 2.44, "Pb–S": 2.77}, "neighbours": {"Pb": "4 S (1 at 2.77, 1 at 2.78 and 2 at 2.92 Å) and 1 Cl at 3.30 Å [2 more Cl at 3.76 Å]", "In": "1 Cl at 2.42 Å and 4 S (1 at 2.44, 1 at 2.46 and 2 at 2.78 Å)", "S1": "1 In at 2.46 Å and 3 Pb (1 at 2.77 and 2 at 2.92 Å)", "S2": "3 In (1 at 2.44 and 2 at 2.78 Å) and 1 Pb at 2.78 Å", "Cl": "1 In at 2.42 Å and 1 Pb at 3.30 Å (In–Cl–Pb 83°)"}, "shortest_distances_of_other_pairs_Å": {"In–In": 3.81, "Pb–In": 3.85}, "lowest_mixture_of_other_formulas": [{"formula": "PbIn2S4", "space_group": "Pnma", "share_of_atoms": 0.7, "formation_energy_eV_per_atom": -0.769, "structure_is_from": "the Materials Project"}, {"formula": "PbCl2", "space_group": "Pnma", "share_of_atoms": 0.3, "formation_energy_eV_per_atom": -1.464, "structure_is_from": "the Materials Project"}], "energy_above_that_mixture_meV_per_atom": 99}, "structure": {"cell": {"a": 6.105, "b": 5.533, "c": 8, "beta": 83.14}, "sites": [["Pb", "2e", 0.2611, 0.25, 0.0897], ["In", "2e", 0.0853, 0.25, 0.6429], ["S", "2e", 0.885, 0.25, 0.9281], ["S", "2e", 0.9447, 0.25, 0.3694], ["Cl", "2e", 0.4703, 0.25, 0.6902]], "relaxed_in": "r²SCAN+rVV10", "before_relaxation": {"source": "a calculated one from the Alexandria database", "space_group": "P2_1/m", "cell": {"a": 7.063, "b": 5.632, "c": 8.092, "beta": 94.42}, "sites": [["Pb", "2e", 0.2194, 0.25, 0.1234], ["In", "2e", 0.0861, 0.25, 0.6512], ["S", "2e", 0.9031, 0.25, 0.8989], ["S", "2e", 0.9484, 0.25, 0.3623], ["Cl", "2e", 0.4211, 0.25, 0.7492]]}}, "notes_on_the_results": {"notes": ["The crystal's relaxation moved far from the starting structure.", "Through its 4 S and 1 Cl, Pb shares edges with 2 Pb and 3 In, and corners with 2 Pb (Pb–S–Pb 143°) and 1 In. Through its 4 S and 1 Cl, In shares edges with 3 Pb and 2 In, and corners with 1 Pb and 2 In (In–S–In 171°).", "The strongest bonds, judged by their lengths, form layers, and the shortest contact between those is S–Cl at 3.34 Å.", "No moments survive from a start with parallel spins.", "The band gap is indirect, from a point near k = (0.03, 0.37, −0.46) to a point near k = (0.26, 0, −0.05). The least direct gap lies at a point near k = (0.29, 0, −0.06). Here k is in the reciprocal axes of the conventional cell.", "Spin–orbit coupling narrows the gap in r²SCAN+rVV10 little, if at all. In our tests on such compounds of Pb, Bi or Po, that gap was typically 20 to 30% narrower than HSE06's, which may itself be too wide."]}, "run_times": {"relaxation_and_ground_state": ["The learned potential PET-MAD, first guess at the structure, which DFT may not use (10 atoms): 9 s on 4 vCPUs (AMD EPYC).", "r²SCAN+rVV10 single point, 2 runs (10 atoms): 8 s (24 k-points) and 20 s (36 k-points, spin-polarised) on 4 vCPUs (Intel Xeon).", "r²SCAN+rVV10 relaxation, 3 runs (10 atoms): from 5 s (150 k-points, 2 steps) to 7 s (36 k-points, 2 steps) on 16 vCPUs, summing to 19 s.", "r²SCAN+rVV10 single point with band energies (10 atoms, 36 k-points, bands at 97 k-points): 10 s on 16 vCPUs (Intel Xeon).", "r²SCAN+rVV10 single point with band energies, 2 runs (10 atoms, 36 k-points): 13 s (bands at 20 k-points) and 14 s (bands at 29 k-points) on 4 vCPUs (Intel Xeon).", "r²SCAN+rVV10+SOC single point with band energies (10 atoms, 24 k-points, bands at 15 k-points): 4 s on 16 vCPUs (AMD EPYC).", "Together these used 13 vCPU-minutes."]}}